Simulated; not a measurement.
{"material": "bilayer ThNBr", "family": "bilayers of layered halides, oxides and other crystals", "design": {"layer": "ThNBr"}, "joint": "bilayer ThNBr", "method": "Two layers in vacuum, at 0 K, with their atoms and lattice relaxed in r²SCAN+rVV10 (PAW, 500 eV, and 700 eV for the lattice). They are also pressed up to 1.2 Å closer and relaxed again, and the lower minimum is kept. Stiffnesses are those between the layers' centres of mass, with each plane of atoms free to move as a whole, and that for shear is the mean of two directions. The parted layers keep the joint's lattice. Where a crystal has two unlike gaps that alternate, only one is calculated. Band gaps are found on a k-mesh, where any spin–orbit shift is r²SCAN's, and any shift to HSE06 is interpolated from a mesh that may be coarser. Energies and forces have no spin–orbit coupling or dipole correction. No other stacking, magnetic order or charge-density wave is sought.", "check_against_measurements": {"summary": "The gap was compared with those of 43 bulk crystals (Crystallography Open Database), 36 of them with halogens outermost. On the 40 that gave a value it was 0.02 Å too wide on average, and 0.11 Å off in a change between two of them, against 1.0 Å for predicting none. Only three had gaps under 2 Å, which came out about 0.16 Å too narrow, and without them the error is 0.09 Å against 0.46. All but one had at most 8 atoms in a layer's cell, as only half of the list does. The comparison leaves out hydroxides, which are unchecked, and five layers with pnictogens outermost that had been compared earlier, one of which was 1.1 Å wider than its bulk crystal. The stiffnesses were compared with 13 crystals' each, nearly all from a bulk crystal's elastic constants or vibrations, which needn't be a bilayer's. A change in the shear stiffness was off by a factor of 2.3, against 2.7 for predicting none, and one in the normal stiffness by a factor of 2.6, which is no better than predicting none. Without that same pnictogen the factors are 1.5 and 1.9. The work of separation is unchecked.", "properties": {"gap between the layers": {"bar": "met", "least_change_taken_as_resolved": "0.35 Å"}}, "failed": {"normal stiffness": "an error in a change of 0.96 in the logarithm, against a bar of 0.25 and 0.88 for predicting no change"}}, "start": "The layers began as they lie in a library's structure of the crystal, in space group 129, which a learned potential had relaxed. Their gap began at 2.49 Å. Once relaxed, they were pressed 0.5 Å closer and relaxed again, which led to the same energy, within 0.002 J/m².", "spins": "The calculation has no spin polarisation, since parallel spins didn't lower the energy of one layer, as it began, by over 5 meV a cell.", "k_mesh": [13, 13], "values": {"normal_stiffness_GPa_per_nm": 41.2, "breathing_mode_per_cm": 18.7, "breathing_mode_share_of_rigid_motion": 0.99, "shear_stiffness_GPa_per_nm": 50.8, "shear_modes_per_cm": [20.4, 20.4], "gap_between_outermost_nuclei_angstrom": 2.145, "nearest_atoms": "Br–Br", "nearest_distance_angstrom": 3.58, "work_of_separation_J_per_m2": 0.396, "rigid_pull_angstrom_and_J_per_m2": [[-0.361, 0.064], [-0.181, 0.0127], [-0.001, 0.0], [0.179, 0.0083], [0.359, 0.0285], [0.539, 0.0555], [0.719, 0.0859], [0.899, 0.1176], [1.079, 0.1488]], "one_layer_as_it_lies_in_the_joint": {"method": "HSE06 plus r²SCAN's spin–orbit shift", "band_gap_eV": 3.85}, "bilayer": {"method": "HSE06 plus r²SCAN's spin–orbit shift", "band_gap_eV": 3.74}}, "structure_before_relaxing": {"lattice_angstrom": [[4.0885, 0.0, 0.0], [0.0, 4.0885, 0.0], [0.0, 0.0, 29.16]], "symbols": ["Th", "Br", "Th", "N", "N", "Br", "Th", "Br", "Th", "N", "N", "Br"], "positions_angstrom": [[0.0, 2.044, 9.299], [2.044, 0.0, 7.582], [2.044, 0.0, 11.617], [0.0, 0.0, 10.458], [2.044, 2.044, 10.458], [0.0, 2.044, 13.334], [0.0, 2.044, 17.543], [2.044, 0.0, 15.826], [2.044, 0.0, 19.861], [0.0, 0.0, 18.702], [2.044, 2.044, 18.702], [0.0, 2.044, 21.578]], "layer": [0, 0, 0, 0, 0, 0, 1, 1, 1, 1, 1, 1]}, "structure": {"lattice_angstrom": [[4.0511, 0.0, 0.0], [0.0, 4.0511, 0.0], [0.0, 0.0, 29.16]], "symbols": ["Th", "Br", "Th", "N", "N", "Br", "Th", "Br", "Th", "N", "N", "Br"], "positions_angstrom": [[0.0, 2.026, 9.522], [2.026, 0.0, 7.785], [2.026, 0.0, 11.848], [0.0, 0.0, 10.684], [2.026, 2.026, 10.684], [0.0, 2.026, 13.508], [0.0, 2.026, 17.313], [2.026, 0.0, 15.653], [2.026, 0.0, 19.639], [0.0, 0.0, 18.477], [2.026, 2.026, 18.477], [0.0, 2.026, 21.376]], "layer": [0, 0, 0, 0, 0, 0, 1, 1, 1, 1, 1, 1]}, "run_times": ["r²SCAN+rVV10 single points (6 atoms): 7 s on 4 vCPUs (AMD EPYC).", "r²SCAN+rVV10 single points (6 atoms): 16 s on 16 vCPUs (Intel Xeon).", "r²SCAN+rVV10 relaxation of the lattice in the DFT code, 2 runs (12 atoms): 97 to 255 s each on 16 vCPUs (AMD EPYC, Intel Xeon).", "r²SCAN+rVV10 relaxation (12 atoms): 11 s on 16 vCPUs (AMD EPYC).", "r²SCAN+rVV10 relaxation, 2 runs (6 atoms): 36 to 37 s each on 4 vCPUs (AMD EPYC).", "r²SCAN+rVV10 single points, 7 runs (12 atoms): 8 to 238 s each on 16 vCPUs (AMD EPYC, Intel Xeon).", "r²SCAN+rVV10 band edges, 4 runs (6 to 12 atoms): 3 to 14 s each on 16 vCPUs (AMD EPYC, Intel Xeon).", "r²SCAN spin–orbit band edges, 2 runs (6 to 12 atoms): 27 to 53 s each on 16 vCPUs (AMD EPYC).", "HSE06 band edges, 2 runs (6 to 12 atoms): 57 to 188 s each on 16 vCPUs (Intel Xeon)."]}